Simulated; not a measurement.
{"formula": "Ba3Ag", "space_group": "Immm", "property": "Bader charges", "method": {"name": "r²SCAN, with Bader's analysis of the density", "program": "our DFT code", "known_error": "In our tests on over 100 crystals, our DFT code's and VASP's mean charges of an element differed by 0.01 e in the median, and by about 0.3 e at most, in perchlorates, where our DFT code's match a calculation with all the electrons."}, "notes": ["Sites are numbered by element in the order of the structure's list, and are given only where an element's atoms differ by 0.05 e or more.", "A Bader charge is not an oxidation state: in a salt it's usually smaller, and in an alloy it also counts how the atoms share the space.", "Our own script averages the atoms' charges, and gives any maximum of the density on a bond between two like atoms of a non-metal or metalloid to those atoms.", "The remaining notes are on the crystal's structure and ground state.", "r²SCAN can give a metal moments that are too large, or that the real one lacks, and can choose the wrong order."], "caution": "Some of these results are doubtful; see the notes after them.", "structure": {"cell": {"a": 4.306, "b": 6.403, "c": 14.245}, "sites": [["Ba", "2a", 0, 0, 0], ["Ba", "4j", 0.5, 0, 0.3184], ["Ag", "2c", 0.5, 0.5, 0]], "relaxed_in": "r²SCAN", "starting_structure": "a calculated one from the Alexandria database"}, "values": {"mean_charges_e": null}, "ground_state": {"method": "r²SCAN", "program": "our DFT code", "energy_above_hull_meV_per_atom": 43, "magnetic_order": "ferromagnetic", "kind_of_order_is_decided_in_this_method": false}, "notes_on_the_results": {"notes": ["A run for this analysis departs from the ground state's: a moment differs by 0.54 μB. So one of the two isn't converged, or they are in different states. For that reason its figures, which follow, don't count as the crystal's values.", "Bader charges, in e, as each element's mean: Ba +0.56 and Ag −1.69.", "Where an element's atoms differ, their charges by site are: Ba1 +0.65 and Ba2 +0.52.", "The atoms' regions have mean volumes, in Å³, of: Ba 48.0 and Ag 52.4.", "The remaining notes are on the crystal's structure and ground state.", "Another structure of this formula, one from Alexandria in space group Cmcm, lies 33 meV per atom below the crystal."]}, "run_times": {"this_property": ["Our DFT code, r²SCAN single point with Bader charges, 2 runs (4 atoms, 1,280 k-points, spin-polarised): 44 to 79 s each on 16 vCPUs (Intel Xeon)."]}}